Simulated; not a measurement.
{"formula": "BiRhO3", "space_group": "R3c", "property": "lattice thermal conductivity", "of": {"temperature_K": 600}, "method": {"name": "the phonons' Boltzmann equation with three-phonon, four-phonon and isotope scattering, and wave-like tunnelling between branches, on forces from r²SCAN", "program": "The DFT code, phono3py 4.13 and FourPhonon 1.3, with our own scripts for the force constants", "known_error": "In our test of r²SCAN near 300 K on 7 crystals with such strongly damped phonons, it was typically a factor of 1.4 from the measured value, and mostly too low."}, "notes": ["The crystal is taken as perfectly ordered, and any mixing of its elements on one kind of site, as in a solid solution, would usually lower the conductivity, and greatly if their masses differ widely.", "The conductivity is a mean over directions, for the perfect lattice as it is at 0 K, whether or not that survives to this temperature.", "The force constants were fitted to the forces in 142 randomly displaced supercells, with Born charges found by perturbation theory with r²SCAN.", "The strongest bonds set the cubic forces' share, which says little of a loosely held atom.", "The carriers' medians are weighted by the heat that each mode carries, and that of the free path needn't be the product of the other two. These medians follow whichever modes still carry the heat, so more scattering can raise them.", "Branches are counted from the lowest at each wavevector.", "The phonons' mesh has 1,215 wavevectors, and a listed mode's share of the heat is that of all its equivalent wavevectors together. The modes nearest Γ also stand for the longer waves that the mesh misses, so their shares, and those of the lowest frequencies, depend on the mesh.", "Tunnelling between branches is in the conductivity, and is left out of the shares of the heat and of the medians.", "Wavevectors q are in the reciprocal axes of the conventional cell.", "The vibrations are calculated without spin–orbit coupling, which can shift them with such heavy atoms.", "The remaining notes are on the crystal's structure and ground state.", "With spin–orbit coupling a gap in r²SCAN is usually too narrow, so it needn't be nearer the real one than the gap without."], "caution": "Some of these results are doubtful; see the notes after them.", "structure": {"cell": {"a": 5.692, "c": 13.243}, "sites": [["Bi", "6a", 0, 0, 0], ["Rh", "6a", 0, 0, 0.2323], ["O", "18b", 0.0935, 0.3647, 0.3002]], "relaxed_in": "r²SCAN", "starting_structure": "a calculated one from the Alexandria database"}, "values": {"conductivity_W_per_m_K": 4.6, "conductivity_by_axis_W_per_m_K": {"a": 4.6, "b": 4.6, "c": 4.8}, "isotopically_pure_conductivity_W_per_m_K": 4.6, "conductivity_in_100_nm_grains_W_per_m_K": 3.2, "conductivity_by_axis_within_one_100_nm_grain_W_per_m_K": {"a": 3.3, "b": 3.3, "c": 3.1}, "frequency_below_which_heat_is_carried_in_100_nm_grains_cm-1": {"50%": 61, "90%": 263}, "percent_of_heat_by_the_lowest_three_branches_in_100_nm_grains": 67, "lattice_thermal_diffusivity_mm2_per_s": 1.5, "isochoric_heat_capacity_MJ_per_m3_K": 3.15, "heat_carriers": {"median_free_path_nm": 38, "median_speed_km_per_s": 2.4, "median_lifetime_ps": 14, "percent_of_heat_capacity_that_carries_half_the_heat": 0.64}, "frequency_below_which_heat_is_carried_cm-1": {"50%": 49, "90%": 206}, "percent_of_heat_by_frequency_cm-1": {"0 to 50": 53, "50 to 100": 27, "100 to 150": 3, "150 to 200": 7, "200 to 250": 4, "250 to 300": 1, "300 to 350": 1, "350 to 400": 1, "over 400": 5}, "percent_of_heat_by_branch": {"1": 30, "2": 21, "3": 27, "4": 1, "5": 1, "6": 2, "7 to 30": 18}, "modes_that_carry_the_most_heat": [{"branch": 3, "at": "q = (0, 0, 1/5)", "equivalent_wavevectors": 2, "frequency_cm-1": 21, "speed_km_per_s": 4.1, "lifetime_ps": 190, "percent_of_heat": 5.7}, {"branch": 3, "at": "q = (1/9, 0, 0)", "equivalent_wavevectors": 6, "frequency_cm-1": 40, "speed_km_per_s": 5.2, "lifetime_ps": 24, "percent_of_heat": 5.2}, {"branch": 1, "at": "q = (1/9, 0, 0)", "equivalent_wavevectors": 6, "frequency_cm-1": 18, "speed_km_per_s": 2.6, "lifetime_ps": 55, "percent_of_heat": 3.0}, {"branch": 2, "at": "q = (1/9, 0, 0)", "equivalent_wavevectors": 6, "frequency_cm-1": 21, "speed_km_per_s": 2.9, "lifetime_ps": 42, "percent_of_heat": 2.8}, {"branch": 1, "at": "q = (1/9, 0, 1/5)", "equivalent_wavevectors": 6, "frequency_cm-1": 23, "speed_km_per_s": 2.9, "lifetime_ps": 49, "percent_of_heat": 2.7}, {"branch": 3, "at": "q = (0, 1/9, 1/5)", "equivalent_wavevectors": 6, "frequency_cm-1": 49, "speed_km_per_s": 5.0, "lifetime_ps": 15, "percent_of_heat": 2.3}, {"branch": 3, "at": "q = (1/9, 0, 1/5)", "equivalent_wavevectors": 6, "frequency_cm-1": 43, "speed_km_per_s": 4.5, "lifetime_ps": 17, "percent_of_heat": 2.2}, {"branch": 1, "at": "q = (0, 1/9, 1/5)", "equivalent_wavevectors": 6, "frequency_cm-1": 19, "speed_km_per_s": 2.2, "lifetime_ps": 66, "percent_of_heat": 2.1}], "heat_capacity_weighted_anharmonic_linewidth_percent_of_frequency": 4.3, "cubic_forces_at_classical_thermal_displacements_percent_of_harmonic": 23, "four_phonon_percent_of_heat_carrying_phonons_scattering": 9, "tunnelling_percent_of_conductivity": 10}, "ground_state": {"method": "r²SCAN", "program": "dft", "energy_above_hull_meV_per_atom": 37, "magnetic_order": "none"}, "notes_on_the_results": {"notes": ["The conductivity would be 10% higher without four-phonon scattering, and 1% lower in the relaxation-time approximation.", "Our own correction for the longest sound waves, which phono3py's mesh samples poorly, gives 11% of the conductivity.", "The grains' walls are taken to scatter every phonon. The conductivity in grains includes 0.44 W/(m K) of tunnelling, which was calculated again with the walls' scattering added to the modes' widths. The values by axis within one grain include tunnelling.", "Tunnelling isn't calculated again for the mean values without four-phonon scattering and with one isotope of each element, but is held at 0.44 W/(m K).", "By the fitted force constants, the lowest optical mode at Γ is 101 cm⁻¹, moving the atoms mostly perpendicular to c, with 85% of its kinetic energy on Bi; and the lowest mode of the waves that double the cell, at q = (0, 1/2, 1), is 67 cm⁻¹, with 88% of its kinetic energy on Bi. A mode can be low because its atoms are heavy, so these shares needn't show which atom is held most loosely.", "At 600 K its phonons are strongly damped. Heat then also shifts their frequencies, which is left out, and can change the value by a third or more.", "A separate calculation of its harmonic spectrum, by frozen waves, found no imaginary mode at its own wavevectors.", "The remaining notes are on the crystal's structure and ground state.", "Another structure of this formula, one built by analogy with a form of CaRhO₃, in space group Cmcm, lies 37 meV per atom below the crystal.", "Another structure of this formula, one from the Materials Project in space group Pnma, lies 12 meV per atom below the crystal.", "In our tests on compounds of Rh, Ir, Pd, Pt or Au with oxygen or a halogen, so narrow a gap in r²SCAN was typically 45 to 65% narrower than HSE06's, which may itself be too wide."]}, "run_times": {"this_property": ["Drawing of randomly displaced supercells: 1 s on 4 vCPUs (AMD EPYC).", "r²SCAN single point, 52 runs: from 8 s (50 atoms, 12 k-points) to 24 s (50 atoms, 25 k-points) on 16 vCPUs, summing to 9.8 min.", "r²SCAN single point, 94 runs: from 13 s (30 atoms, 12 k-points) to 98 s (50 atoms, 2×2×2 k-mesh) on 4 vCPUs, summing to 45 min.", "r²SCAN DFPT permittivity and Born charges with their ground state (10 atoms, 6×6×6 k-mesh, further k-points of its own for the field's response): 19 s on 16 vCPUs (AMD EPYC).", "phono3py and FourPhonon, phonon Boltzmann transport with three-phonon scattering and randomly sampled four-phonon processes, after a fit of force constants to given forces (10 atoms, 1,215 three-phonon q-points): 3.5 min on 16 vCPUs (AMD EPYC).", "Together these used 6.6 vCPU-hours."]}}